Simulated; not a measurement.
{"formula": "Rb2Ag2ZrTeS3", "space_group": "P1", "property": "orbital make-up of the electronic states", "method": {"name": "r²SCAN+rVV10, with Löwdin's projections of the states", "program": "our DFT code", "known_error": "In our tests on 61 crystals, our DFT code and VASP agreed within 0.05 eV on a centre and 1 point on a share nine times in ten, but another choice of orbitals often changes a share by 10 to 60% of itself, and typically moves a centre by 0.1 eV, or by 0.3 for an early metal's d and 0.7 for a metal's p."}, "notes": ["Our DFT code projects the states on free atoms' orbitals, made orthogonal by Löwdin's method, and our own script averages over energy, so counts and shares are approximate.", "A shell's centre is the mean energy of the middle 80% of its filled states, over all its element's atoms, and its marks are the means around their 10% and 90% points. Its count includes its share of the bonds, so a formally empty shell has one too.", "Energies are from the valence-band top, and states are counted down to −12 eV, or −17 for Rb 4p, Zr 4d, Te 5s, Te 5p and S 3p. A shell may have gaps between its marks, so its centre is a mean and needn't be a level. Weight in a distant band can pull a mark far out, and the centre too.", "The shares of the highest filled and the lowest empty state are means over any states that are degenerate with them. Those within 0.3 eV can differ, since a flatter band nearby can outweigh that state.", "The rest of the states lies in shells that aren't named, such as most elements' outer s, or in no orbital, as between the atoms. At the lowest empty state it is so large that the named shells are a poor description. Most metals' empty p shells aren't projected on, so their neighbours' counts and shares take in part of that weight.", "These states are calculated without spin–orbit coupling, which would split Rb 4p and Te 5p.", "The remaining notes are on the crystal's structure and ground state.", "r²SCAN+rVV10 puts Cu's and Ag's filled d levels too high, so such a compound's gap is typically 0.6 to 1.1 eV too narrow, and can close."], "structure": {"cell": {"a": 6.136, "b": 6.143, "c": 7.509, "alpha": 66.44, "beta": 87.8, "gamma": 88.42}, "sites": [["Rb", "1a", 0, 0, 0], ["Rb", "1a", 0.4615, 0.527, -0.0012], ["Ag", "1a", 0.2434, 0.4823, 0.5274], ["Ag", "1a", 0.7697, 1.0001, 0.5274], ["Zr", "1a", 0.7458, 0.4987, 0.5269], ["Te", "1a", 0.4875, 0.8797, 0.2983], ["S", "1a", 0.52, 0.1728, 0.7325], ["S", "1a", 0.9611, 0.6116, 0.7402], ["S", "1a", 0.9798, 0.3773, 0.3163]], "relaxed_in": "r²SCAN+rVV10", "starting_structure": "a calculated one from the Open Quantum Materials Database"}, "values": {"filled_shells": {"Rb 4p": {"electrons_per_atom": 6.0, "centre_eV": -10.98, "lower_mark_eV": -11.2, "upper_mark_eV": -10.8}, "Ag 4d": {"electrons_per_atom": 9.8, "centre_eV": -3.59, "lower_mark_eV": -4.5, "upper_mark_eV": -1.6}, "Zr 4d": {"electrons_per_atom": 2.9, "centre_eV": null, "lower_mark_eV": null, "upper_mark_eV": -1.1}, "Te 5s": {"electrons_per_atom": 1.8, "centre_eV": -10.23, "lower_mark_eV": -10.9, "upper_mark_eV": -8.2}, "Te 5p": {"electrons_per_atom": 4.8, "centre_eV": -1.59, "lower_mark_eV": -3.9, "upper_mark_eV": -0.3}, "S 3p": {"electrons_per_atom": 4.9, "centre_eV": -2.37, "lower_mark_eV": -4.4, "upper_mark_eV": -0.6}}, "shares_within_0.3_eV_of_the_valence_band_top_percent": {"Te 5p": 39, "S 3p": 39, "Ag 4d": 15, "Zr 4d": 3, "the rest": 4}, "shares_within_0.3_eV_of_the_conduction_band_bottom_percent": {"Zr 4d": 44, "S 3p": 11, "Te 5p": 4, "Te 5s": 2, "Ag 4d": 1, "the rest": 37}, "shares_of_the_highest_filled_state_percent": {"S 3p": 44, "Te 5p": 32, "Ag 4d": 20, "Zr 4d": 1, "the rest": 2}, "shares_of_the_lowest_empty_state_percent": {"Te 5s": 8, "S 3p": 6, "Te 5p": 2, "Zr 4d": 2, "the rest": 81}}, "ground_state": {"method": "r²SCAN+rVV10", "program": "our DFT code", "energy_above_hull_meV_per_atom": 83, "magnetic_order": "none"}, "notes_on_the_results": {"notes": ["Part of Zr 4d lies far down, among the s bands, which pull its lower mark down to −8.3 eV, and can pull its centre too, which comes out at −2.57 eV, so neither is given as a value.", "The highest energy at which Rb 4p holds most of the states is −10.83 eV, and the next band begins 0.60 eV above that."]}, "run_times": {"this_property": ["Our DFT code, r²SCAN+rVV10 single point with density of states (9 atoms, 80 k-points, 720-point k-mesh for the density of states): 87 s on 16 vCPUs (Intel Xeon)."]}}